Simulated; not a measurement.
{"material": "amorphous Sr₀.₇Hf₀.₃O₁.₃ on InGaSb₂", "family": "amorphous insulators on silicon, germanium and other cubic channels", "design": {"channel": "InGaSb2", "host": "Sr", "guest": "Hf", "share": 0.3, "nitrogen": 0}, "what": "one periodic stack of amorphous Sr₀.₇Hf₀.₃O₁.₃ and InGaSb₂(001), with two interfaces", "formula": "Ga24Hf21In24Sr49O103Sb40", "method": "A stack is periodic, with two abrupt interfaces on InGaSb₂(001), and has no native oxide, interlayer, hydrogen or fixed charge. Both of the channel's faces end in Ga and In. The insulator has just enough extra anions to take the electrons of the faces' cut bonds. The channel is an unstrained, ordered cell of eight atoms, and not a random alloy. The insulator was melted and quenched between the faces by the learned potential PET-MAD, with every mass set to 25 u, under restraints that keep the channel whole, its back bonds free of anions, the anions apart and the film unpolarised. Then r²SCAN relaxed it for up to about eight steps at one k-point, with the channel's inner planes held, and lined up the two sides by the potentials at their atoms. The insulator's edges are medians over 6 cells of the glass alone, which PET-MAD quenched and r²SCAN relaxed. They are from PBE0 with 1/ε∞ of exact exchange, in one snapshot of PET-MAD's zero-point and 300 K vibrations. The channel's edges are HSE06's at r²SCAN's lattice, with the valence edge raised as spin–orbit coupling raises r²SCAN's. The code is our DFT code, but for the channel's lattice and spin–orbit shift and the glass's ε∞, which are VASP's.", "check_against_measurements": {"summary": "This method failed its check, against internal photoemission from one group on 12 channels and photoemission from seven groups on silicon. Between channels, a change in the insulator's conduction edge over the channel's valence edge was 0.68 eV off (root mean square), where 0.5 was allowed and predicting no change gives 0.70. A change of insulator was 0.69 eV off for electrons, against 0.64, and 0.87 for holes, against 0.92. Without silica, both were about twice as far off as predicting no change. Against internal photoemission, the conduction edges of insulators other than silica lay 0.5 eV too low on silicon, on average, and 0.5 eV too high on germanium. Barriers for holes were 0.7 eV too high on average, and Al₂O₃'s and HfO₂'s on silicon 0.9 to 2.3 eV too high. Nine of the alloy channels weren't compared, SiGe among them. The channel's gap, which the barrier for electrons subtracts, is unchecked, as are the density, the permittivity and the bonds.", "properties": {}}, "caveats": ["The potential feels no long-range field, and it sets where the ions near the interface end up, and so the interface's dipole. Melting eight pairs again in r²SCAN moved their mean barriers by up to 0.7 eV, and the standard errors leave that out.", "A stack has a gap if r²SCAN gives it over 0.3 eV at its one k-point. The others are averaged in, and the mean is unsound if they are the majority.", "By our own rule, a cell is partly crystallised if its cations' strongest Bragg peak is over half a perfect crystal's. Glassy ones have 0.15 to 0.4 of it, and some lie between.", "The hybrid's gaps of these glasses can miss those of real films by about 2 eV either way. Silica's is 9.9 eV against a measured 8.9 (Afanas'ev and Stesmans, 2000)."], "caution": "Some of these results are doubtful; see the notes after them.", "this_stack": {"electron_barrier_ev": 2.588, "hole_barrier_ev": 2.615, "r2scan_gap_at_one_k_point_ev": 0.3}, "mean_of_all_stacks": {"electron_barrier_ev": 2.58, "hole_barrier_ev": 2.623, "percent_with_a_gap": 90.0}, "partly_crystallised": false, "strongest_bragg_peak_of_the_cations": 0.184, "mean_atom_of_the_channel_faces": {"bonds_to_insulator_anions": 2.062, "bonds_to_insulator_cations": 0.0, "bonds_along_the_face": 0.0, "share_with_under_four_bonds": 0.062}, "largest_force_left_ev_angstrom": 0.145, "quench_ps": 13.8, "structure_from_learned_potential": {"lattice_angstrom": [[12.697, 0.0, 0.0], [0.0, 12.697, 0.0], [0.0, 0.0, 37.132]], "sites_fractional": [["Ga", 0.9868, 0.9923, 0.4233], ["In", 0.2716, 0.2821, 0.4478], ["Ga", 0.0112, 0.521, 0.4179], ["In", 0.2304, 0.7226, 0.423], ["Ga", 0.5197, 0.0175, 0.428], ["In", 0.7086, 0.2217, 0.4339], ["Ga", 0.4838, 0.4773, 0.4312], ["In", 0.7907, 0.7938, 0.4506], ["Sb", 0.1255, 0.3639, 0.3867], ["Sb", 0.378, 0.1395, 0.3895], ["Sb", 0.1146, 0.873, 0.3822], ["Sb", 0.3926, 0.6222, 0.3842], ["Sb", 0.61, 0.3679, 0.3861], ["Sb", 0.8702, 0.13, 0.3851], ["Sb", 0.6264, 0.8686, 0.3897], ["Sb", 0.8699, 0.6434, 0.3866], ["Ga", 0.0011, 0.251, 0.3434], ["In", 0.2561, 0.0075, 0.344], ["Ga", 0.996, 0.7463, 0.3415], ["In", 0.2498, 0.4973, 0.3437], ["Ga", 0.4936, 0.2448, 0.3424], ["In", 0.7446, 0.995, 0.3431], ["Ga", 0.5053, 0.7562, 0.3436], ["In", 0.75, 0.5019, 0.3441], ["Sb", 0.1164, 0.125, 0.2992], ["Sb", 0.3836, 0.375, 0.2992], ["Sb", 0.1164, 0.625, 0.2992], ["Sb", 0.3836, 0.875, 0.2992], ["Sb", 0.6164, 0.125, 0.2992], ["Sb", 0.8836, 0.375, 0.2992], ["Sb", 0.6164, 0.625, 0.2992], ["Sb", 0.8836, 0.875, 0.2992], ["Ga", 0.0, 0.0, 0.2565], ["In", 0.25, 0.25, 0.2565], ["Ga", 0.0, 0.5, 0.2565], ["In", 0.25, 0.75, 0.2565], ["Ga", 0.5, 0.0, 0.2565], ["In", 0.75, 0.25, 0.2565], ["Ga", 0.5, 0.5, 0.2565], ["In", 0.75, 0.75, 0.2565], ["Sb", 0.1164, 0.375, 0.2137], ["Sb", 0.3836, 0.125, 0.2137], ["Sb", 0.1164, 0.875, 0.2137], ["Sb", 0.3836, 0.625, 0.2137], ["Sb", 0.6164, 0.375, 0.2137], ["Sb", 0.8836, 0.125, 0.2137], ["Sb", 0.6164, 0.875, 0.2137], ["Sb", 0.8836, 0.625, 0.2137], ["Ga", 0.0, 0.25, 0.171], ["In", 0.25, 0.0, 0.171], ["Ga", 0.0, 0.75, 0.171], ["In", 0.25, 0.5, 0.171], ["Ga", 0.5, 0.25, 0.171], ["In", 0.75, 0.0, 0.171], ["Ga", 0.5, 0.75, 0.171], ["In", 0.75, 0.5, 0.171], ["Sb", 0.1164, 0.125, 0.1282], ["Sb", 0.3836, 0.375, 0.1282], ["Sb", 0.1164, 0.625, 0.1282], ["Sb", 0.3836, 0.875, 0.1282], ["Sb", 0.6164, 0.125, 0.1282], ["Sb", 0.8836, 0.375, 0.1282], ["Sb", 0.6164, 0.625, 0.1282], ["Sb", 0.8836, 0.875, 0.1282], ["Ga", 0.0045, 0.9989, 0.0864], ["In", 0.2416, 0.2573, 0.0839], ["Ga", 0.9978, 0.507, 0.0842], ["In", 0.2506, 0.746, 0.0845], ["Ga", 0.5056, 0.9995, 0.0863], ["In", 0.7408, 0.2573, 0.0851], ["Ga", 0.5069, 0.4948, 0.0833], ["In", 0.7498, 0.7487, 0.0843], ["Sb", 0.1203, 0.3976, 0.0387], ["Sb", 0.3856, 0.1242, 0.0471], ["Sb", 0.12, 0.8773, 0.0415], ["Sb", 0.3904, 0.6282, 0.0404], ["Sb", 0.6261, 0.3821, 0.0376], ["Sb", 0.8853, 0.1272, 0.0464], ["Sb", 0.6238, 0.8814, 0.0406], ["Sb", 0.8833, 0.6315, 0.0381], ["Ga", 0.9826, 0.2726, 0.0065], ["In", 0.2999, 0.9637, 0.006], ["Ga", 0.9817, 0.786, 0.9969], ["In", 0.2915, 0.4877, 0.9926], ["Ga", 0.473, 0.2601, 0.002], ["In", 0.78, 0.9901, 0.999], ["Ga", 0.4931, 0.7674, 0.9979], ["In", 0.8053, 0.4872, 0.9852], ["O", 0.5111, 0.228, 0.7163], ["O", 0.9431, 0.2747, 0.6611], ["Sr", 0.4347, 0.9664, 0.6757], ["Sr", 0.1443, 0.5062, 0.4852], ["O", 0.4178, 0.8796, 0.9789], ["O", 0.1818, 0.9786, 0.89], ["Sr", 0.2543, 0.9794, 0.4628], ["O", 0.5848, 0.3412, 0.647], ["Hf", 0.9948, 0.3867, 0.6268], ["O", 0.9663, 0.6895, 0.7062], ["O", 0.3612, 0.159, 0.5659], ["Sr", 0.9972, 0.9936, 0.5094], ["Hf", 0.7676, 0.0114, 0.6858], ["O", 0.8435, 0.5081, 0.7411], ["O", 0.7707, 0.2168, 0.7913], ["Sr", 0.9141, 0.1034, 0.7573], ["Sr", 0.9807, 0.2474, 0.4629], ["O", 0.4687, 0.5201, 0.9121], ["Sr", 0.4083, 0.4133, 0.8157], ["O", 0.3757, 0.3532, 0.9845], ["O", 0.5201, 0.5754, 0.7853], ["O", 0.2822, 0.4848, 0.8598], ["Sr", 0.0836, 0.823, 0.8993], ["O", 0.6662, 0.4522, 0.9552], ["Sr", 0.8867, 0.1936, 0.8467], ["Sr", 0.9406, 0.1319, 0.6187], ["Hf", 0.2522, 0.4368, 0.6947], ["Hf", 0.4532, 0.2792, 0.6665], ["Sr", 0.0665, 0.9286, 0.6772], ["Hf", 0.5975, 0.5732, 0.9331], ["O", 0.299, 0.771, 0.4705], ["Sr", 0.6103, 0.0911, 0.6118], ["Hf", 0.4429, 0.7035, 0.7997], ["O", 0.4482, 0.1316, 0.6456], ["O", 0.5208, 0.6797, 0.5273], ["O", 0.0936, 0.296, 0.5956], ["Sr", 0.0395, 0.0371, 0.9554], ["Sr", 0.2513, 0.7566, 0.7321], ["Sr", 0.0918, 0.2333, 0.6952], ["O", 0.4867, 0.3025, 0.862], ["Sr", 0.713, 0.9588, 0.8041], ["Sr", 0.0406, 0.5202, 0.7474], ["Sr", 0.6084, 0.7564, 0.7005], ["O", 0.6619, 0.565, 0.6943], ["O", 0.3241, 0.9837, 0.8074], ["O", 0.7335, 0.0912, 0.7315], ["Hf", 0.4414, 0.9474, 0.775], ["O", 0.6921, 0.6225, 0.8956], ["O", 0.0957, 0.4367, 0.8051], ["O", 0.5652, 0.6992, 0.962], ["O", 0.9252, 0.1245, 0.909], ["O", 0.2902, 0.2659, 0.6824], ["O", 0.0843, 0.8288, 0.8339], ["O", 0.4497, 0.7964, 0.7509], ["Sr", 0.4819, 0.1023, 0.5082], ["Sr", 0.4077, 0.3323, 0.9195], ["O", 0.6353, 0.9362, 0.6782], ["Hf", 0.7964, 0.8373, 0.6202], ["O", 0.5764, 0.2056, 0.5583], ["Hf", 0.1182, 0.2876, 0.7838], ["Sr", 0.3242, 0.1859, 0.7424], ["Hf", 0.4386, 0.2946, 0.5704], ["O", 0.4285, 0.6835, 0.8573], ["O", 0.1466, 0.3171, 0.4848], ["O", 0.4773, 0.7262, 0.6501], ["O", 0.1756, 0.9594, 0.5197], ["O", 0.1204, 0.6084, 0.4335], ["O", 0.9089, 0.9224, 0.792], ["O", 0.3238, 0.1564, 0.4785], ["O", 0.9625, 0.4627, 0.4611], ["Sr", 0.5595, 0.4499, 0.7347], ["Sr", 0.1328, 0.6317, 0.8288], ["O", 0.2301, 0.043, 0.9637], ["O", 0.6884, 0.8923, 0.9119], ["Sr", 0.541, 0.5283, 0.6418], ["Hf", 0.9249, 0.7997, 0.8336], ["Sr", 0.6581, 0.3008, 0.8414], ["Sr", 0.5457, 0.9962, 0.9439], ["Sr", 0.8457, 0.5808, 0.5924], ["O", 0.4593, 0.9489, 0.4667], ["O", 0.2738, 0.2687, 0.8028], ["O", 0.9643, 0.3082, 0.756], ["O", 0.0559, 0.205, 0.8244], ["Sr", 0.7595, 0.6273, 0.7886], ["O", 0.8963, 0.894, 0.9753], ["O", 0.3812, 0.3406, 0.6175], ["O", 0.2588, 0.6079, 0.6308], ["O", 0.0151, 0.383, 0.9012], ["O", 0.7789, 0.736, 0.735], ["Sr", 0.3975, 0.1512, 0.8394], ["O", 0.5122, 0.1947, 0.9588], ["O", 0.4134, 0.4406, 0.6907], ["Sr", 0.2233, 0.472, 0.5872], ["O", 0.29, 0.6992, 0.7953], ["Sr", 0.8362, 0.7405, 0.9254], ["O", 0.2811, 0.206, 0.8932], ["Hf", 0.8225, 0.3653, 0.7678], ["O", 0.7695, 0.7219, 0.656], ["O", 0.3521, 0.8071, 0.5886], ["O", 0.9548, 0.6731, 0.8695], ["O", 0.8851, 0.7646, 0.5874], ["O", 0.2324, 0.5868, 0.5334], ["O", 0.3266, 0.3606, 0.5419], ["O", 0.1189, 0.1443, 0.753], ["Sr", 0.1626, 0.3312, 0.8638], ["Sr", 0.2499, 0.1792, 0.6226], ["O", 0.8681, 0.3298, 0.9765], ["O", 0.9032, 0.8922, 0.8846], ["O", 0.5509, 0.3037, 0.7859], ["O", 0.217, 0.6949, 0.8869], ["O", 0.5383, 0.4305, 0.5511], ["O", 0.0303, 0.5148, 0.5955], ["O", 0.5108, 0.8466, 0.816], ["Sr", 0.993, 0.3504, 0.5435], ["Sr", 0.2452, 0.7793, 0.5345], ["Sr", 0.7711, 0.4909, 0.4644], ["Sr", 0.1265, 0.9773, 0.7941], ["Sr", 0.7622, 0.322, 0.6675], ["O", 0.1862, 0.3666, 0.7367], ["O", 0.1994, 0.5788, 0.7109], ["Sr", 0.079, 0.6145, 0.656], ["O", 0.7586, 0.5097, 0.5289], ["O", 0.6734, 0.9071, 0.5966], ["O", 0.6424, 0.6101, 0.5901], ["Sr", 0.6875, 0.2599, 0.952], ["Hf", 0.8185, 0.6122, 0.695], ["O", 0.412, 0.0012, 0.8953], ["O", 0.9048, 0.9137, 0.4543], ["Sr", 0.7227, 0.3136, 0.5426], ["O", 0.1011, 0.0898, 0.651], ["O", 0.0315, 0.7361, 0.9547], ["O", 0.7446, 0.0653, 0.8588], ["O", 0.8918, 0.5135, 0.6581], ["Hf", 0.2823, 0.0647, 0.9142], ["O", 0.5504, 0.0633, 0.7812], ["O", 0.361, 0.423, 0.4519], ["Sr", 0.8472, 0.5014, 0.8783], ["O", 0.7577, 0.1305, 0.6513], ["O", 0.5603, 0.5386, 0.4678], ["O", 0.6013, 0.1154, 0.4534], ["O", 0.8779, 0.9515, 0.6438], ["Sr", 0.3923, 0.509, 0.5106], ["O", 0.9767, 0.1763, 0.5259], ["Hf", 0.9331, 0.278, 0.9272], ["O", 0.7747, 0.301, 0.4768], ["Sr", 0.3147, 0.8551, 0.857], ["Hf", 0.9333, 0.8085, 0.7448], ["O", 0.2596, 0.5241, 0.939], ["O", 0.9473, 0.7026, 0.7885], ["O", 0.0689, 0.0703, 0.4537], ["O", 0.3705, 0.0029, 0.7318], ["O", 0.738, 0.0694, 0.9511], ["Hf", 0.6231, 0.1971, 0.754], ["O", 0.038, 0.2173, 0.9649], ["O", 0.8, 0.3066, 0.8973], ["O", 0.8943, 0.947, 0.7156], ["Sr", 0.0681, 0.5628, 0.9324], ["Sr", 0.6093, 0.777, 0.8688], ["Hf", 0.3326, 0.5898, 0.8924], ["O", 0.2526, 0.8348, 0.6692], ["O", 0.8671, 0.3515, 0.5924], ["Sr", 0.2062, 0.1822, 0.5286], ["Hf", 0.6162, 0.5608, 0.5416], ["O", 0.0864, 0.8557, 0.7413], ["O", 0.7862, 0.4372, 0.8146], ["O", 0.8789, 0.5538, 0.9415], ["Sr", 0.4922, 0.7568, 0.4678], ["O", 0.7107, 0.3249, 0.732], ["Sr", 0.542, 0.7796, 0.5843], ["Hf", 0.3287, 0.7422, 0.6352], ["O", 0.1279, 0.4222, 0.6607], ["O", 0.7614, 0.7841, 0.8287], ["Hf", 0.7984, 0.001, 0.9024]]}, "structure_after_r2scan": {"lattice_angstrom": [[12.697, 0.0, 0.0], [0.0, 12.697, 0.0], [0.0, 0.0, 37.132]], "sites_fractional": [["Ga", 0.9851, 0.9956, 0.4249], ["In", 0.2547, 0.3036, 0.4547], ["Ga", 0.0103, 0.5205, 0.4208], ["In", 0.2244, 0.7176, 0.4261], ["Ga", 0.5211, 0.0165, 0.4296], ["In", 0.7082, 0.2245, 0.4351], ["Ga", 0.4821, 0.4837, 0.4311], ["In", 0.7896, 0.7978, 0.4548], ["Sb", 0.1273, 0.3623, 0.3875], ["Sb", 0.3825, 0.1292, 0.3863], ["Sb", 0.1114, 0.8701, 0.3844], ["Sb", 0.3874, 0.6246, 0.3848], ["Sb", 0.6085, 0.3694, 0.387], ["Sb", 0.8695, 0.1321, 0.3863], ["Sb", 0.6251, 0.8673, 0.3881], ["Sb", 0.8694, 0.6448, 0.3863], ["Ga", 0.9995, 0.2493, 0.3438], ["In", 0.2509, 0.0004, 0.3438], ["Ga", 0.9961, 0.7469, 0.3416], ["In", 0.25, 0.4975, 0.3438], ["Ga", 0.4958, 0.2466, 0.3423], ["In", 0.7465, 0.9976, 0.3433], ["Ga", 0.502, 0.7535, 0.3431], ["In", 0.7495, 0.5002, 0.3448], ["Sb", 0.1164, 0.125, 0.2992], ["Sb", 0.3836, 0.375, 0.2992], ["Sb", 0.1164, 0.625, 0.2992], ["Sb", 0.3836, 0.875, 0.2992], ["Sb", 0.6164, 0.125, 0.2992], ["Sb", 0.8836, 0.375, 0.2992], ["Sb", 0.6164, 0.625, 0.2992], ["Sb", 0.8836, 0.875, 0.2992], ["Ga", 0.0, 0.0, 0.2565], ["In", 0.25, 0.25, 0.2565], ["Ga", 0.0, 0.5, 0.2565], ["In", 0.25, 0.75, 0.2565], ["Ga", 0.5, 0.0, 0.2565], ["In", 0.75, 0.25, 0.2565], ["Ga", 0.5, 0.5, 0.2565], ["In", 0.75, 0.75, 0.2565], ["Sb", 0.1164, 0.375, 0.2137], ["Sb", 0.3836, 0.125, 0.2137], ["Sb", 0.1164, 0.875, 0.2137], ["Sb", 0.3836, 0.625, 0.2137], ["Sb", 0.6164, 0.375, 0.2137], ["Sb", 0.8836, 0.125, 0.2137], ["Sb", 0.6164, 0.875, 0.2137], ["Sb", 0.8836, 0.625, 0.2137], ["Ga", 0.0, 0.25, 0.171], ["In", 0.25, 0.0, 0.171], ["Ga", 0.0, 0.75, 0.171], ["In", 0.25, 0.5, 0.171], ["Ga", 0.5, 0.25, 0.171], ["In", 0.75, 0.0, 0.171], ["Ga", 0.5, 0.75, 0.171], ["In", 0.75, 0.5, 0.171], ["Sb", 0.1164, 0.125, 0.1282], ["Sb", 0.3836, 0.375, 0.1282], ["Sb", 0.1164, 0.625, 0.1282], ["Sb", 0.3836, 0.875, 0.1282], ["Sb", 0.6164, 0.125, 0.1282], ["Sb", 0.8836, 0.375, 0.1282], ["Sb", 0.6164, 0.625, 0.1282], ["Sb", 0.8836, 0.875, 0.1282], ["Ga", 0.0041, 0.9999, 0.0865], ["In", 0.2438, 0.2545, 0.0837], ["Ga", 0.9992, 0.5068, 0.0846], ["In", 0.2525, 0.744, 0.0847], ["Ga", 0.5002, 0.0028, 0.0857], ["In", 0.7401, 0.2579, 0.0853], ["Ga", 0.5058, 0.496, 0.0836], ["In", 0.7498, 0.7482, 0.0843], ["Sb", 0.1235, 0.3977, 0.0399], ["Sb", 0.3784, 0.1196, 0.0434], ["Sb", 0.1203, 0.8759, 0.0424], ["Sb", 0.3898, 0.6262, 0.04], ["Sb", 0.6244, 0.3836, 0.0381], ["Sb", 0.8844, 0.1268, 0.0464], ["Sb", 0.6198, 0.8816, 0.042], ["Sb", 0.8856, 0.6302, 0.039], ["Ga", 0.9854, 0.2742, 0.0083], ["In", 0.2901, 0.9576, 0.0007], ["Ga", 0.983, 0.7829, 0.9979], ["In", 0.2906, 0.4847, 0.9921], ["Ga", 0.4755, 0.2602, 0.0024], ["In", 0.7745, 0.9866, 0.0006], ["Ga", 0.4932, 0.7679, 0.9988], ["In", 0.8112, 0.4883, 0.9857], ["O", 0.5178, 0.2098, 0.7154], ["O", 0.9484, 0.276, 0.6633], ["Sr", 0.4756, 0.965, 0.6748], ["Sr", 0.0997, 0.5281, 0.4982], ["O", 0.4166, 0.8766, 0.9781], ["O", 0.1974, 0.9859, 0.8726], ["Sr", 0.2482, 0.9835, 0.4631], ["O", 0.5862, 0.3323, 0.6459], ["Hf", 0.9955, 0.3926, 0.6306], ["O", 0.9739, 0.6818, 0.7095], ["O", 0.3568, 0.1605, 0.5647], ["Sr", 0.9922, 0.9906, 0.5117], ["Hf", 0.7819, 0.0082, 0.6873], ["O", 0.8476, 0.5004, 0.7421], ["O", 0.7798, 0.2102, 0.7922], ["Sr", 0.926, 0.0963, 0.7592], ["Sr", 0.9721, 0.2504, 0.4672], ["O", 0.4703, 0.5175, 0.915], ["Sr", 0.4161, 0.4052, 0.8159], ["O", 0.3778, 0.3522, 0.9845], ["O", 0.5235, 0.5627, 0.7868], ["O", 0.289, 0.4811, 0.8605], ["Sr", 0.0993, 0.8382, 0.9009], ["O", 0.6713, 0.4532, 0.9568], ["Sr", 0.8969, 0.1981, 0.8478], ["Sr", 0.9481, 0.1351, 0.6195], ["Hf", 0.2603, 0.4322, 0.695], ["Hf", 0.4568, 0.2691, 0.6674], ["Sr", 0.0644, 0.9208, 0.6772], ["Hf", 0.5993, 0.5726, 0.935], ["O", 0.2956, 0.7745, 0.4717], ["Sr", 0.6211, 0.1047, 0.6099], ["Hf", 0.4505, 0.6938, 0.7999], ["O", 0.4563, 0.1269, 0.6432], ["O", 0.514, 0.6864, 0.5293], ["O", 0.092, 0.2901, 0.5992], ["Sr", 0.0236, 0.0365, 0.9643], ["Sr", 0.2562, 0.7564, 0.7332], ["Sr", 0.0987, 0.228, 0.6953], ["O", 0.4929, 0.2956, 0.8626], ["Sr", 0.7235, 0.9567, 0.8048], ["Sr", 0.0468, 0.5085, 0.7484], ["Sr", 0.612, 0.7447, 0.7029], ["O", 0.6687, 0.5588, 0.6939], ["O", 0.3344, 0.9819, 0.8036], ["O", 0.744, 0.0834, 0.7334], ["Hf", 0.4527, 0.9361, 0.7737], ["O", 0.6944, 0.6201, 0.8975], ["O", 0.1045, 0.4271, 0.8062], ["O", 0.5686, 0.6986, 0.9641], ["O", 0.9312, 0.1231, 0.9115], ["O", 0.2957, 0.2567, 0.6827], ["O", 0.089, 0.8232, 0.8363], ["O", 0.4637, 0.781, 0.752], ["Sr", 0.4722, 0.116, 0.5066], ["Sr", 0.4129, 0.3272, 0.9195], ["O", 0.6597, 0.9201, 0.6815], ["Hf", 0.7914, 0.839, 0.6218], ["O", 0.5717, 0.2121, 0.5563], ["Hf", 0.1286, 0.28, 0.7835], ["Sr", 0.3275, 0.1627, 0.7419], ["Hf", 0.4343, 0.2965, 0.5705], ["O", 0.436, 0.676, 0.8582], ["O", 0.1312, 0.3373, 0.4915], ["O", 0.4665, 0.7684, 0.6564], ["O", 0.1728, 0.9649, 0.5206], ["O", 0.1171, 0.6027, 0.4405], ["O", 0.9157, 0.9177, 0.7945], ["O", 0.3085, 0.1665, 0.4774], ["O", 0.9455, 0.4626, 0.4603], ["Sr", 0.5692, 0.4446, 0.7351], ["Sr", 0.1373, 0.6313, 0.8291], ["O", 0.2079, 0.999, 0.9533], ["O", 0.6918, 0.8947, 0.9115], ["Sr", 0.5193, 0.5108, 0.6392], ["Hf", 0.9313, 0.7961, 0.8359], ["Sr", 0.6645, 0.2884, 0.8419], ["Sr", 0.5466, 0.9966, 0.9432], ["Sr", 0.8413, 0.5861, 0.5966], ["O", 0.4543, 0.9539, 0.4676], ["O", 0.2819, 0.2593, 0.8023], ["O", 0.9715, 0.3033, 0.7574], ["O", 0.0646, 0.1915, 0.8234], ["Sr", 0.7709, 0.6207, 0.7904], ["O", 0.8902, 0.8876, 0.9789], ["O", 0.383, 0.3384, 0.6187], ["O", 0.3107, 0.5829, 0.6345], ["O", 0.0186, 0.3779, 0.9005], ["O", 0.7854, 0.7271, 0.7364], ["Sr", 0.4057, 0.1448, 0.8381], ["O", 0.5188, 0.1945, 0.9599], ["O", 0.4218, 0.4279, 0.6929], ["Sr", 0.2248, 0.4684, 0.59], ["O", 0.2975, 0.6989, 0.7968], ["Sr", 0.8427, 0.7404, 0.9255], ["O", 0.2844, 0.204, 0.8938], ["Hf", 0.8282, 0.3567, 0.7685], ["O", 0.7833, 0.7144, 0.6554], ["O", 0.3427, 0.8003, 0.5905], ["O", 0.9595, 0.6698, 0.8723], ["O", 0.8668, 0.7712, 0.5845], ["O", 0.2276, 0.5938, 0.5369], ["O", 0.3237, 0.3645, 0.5426], ["O", 0.129, 0.1389, 0.7529], ["Sr", 0.168, 0.3298, 0.8634], ["Sr", 0.2536, 0.1699, 0.6233], ["O", 0.8732, 0.3305, 0.9781], ["O", 0.9105, 0.8933, 0.8864], ["O", 0.5575, 0.2919, 0.7863], ["O", 0.2226, 0.6947, 0.8878], ["O", 0.5306, 0.4381, 0.5544], ["O", 0.0279, 0.5089, 0.5927], ["O", 0.5122, 0.84, 0.8171], ["Sr", 0.9904, 0.3439, 0.5494], ["Sr", 0.2433, 0.7854, 0.5359], ["Sr", 0.757, 0.4913, 0.4661], ["Sr", 0.1329, 0.9886, 0.8045], ["Sr", 0.7646, 0.3209, 0.6672], ["O", 0.1898, 0.3613, 0.7362], ["O", 0.2094, 0.572, 0.7131], ["Sr", 0.0911, 0.6212, 0.6619], ["O", 0.7487, 0.5155, 0.5311], ["O", 0.6654, 0.914, 0.6009], ["O", 0.6296, 0.6166, 0.5936], ["Sr", 0.6941, 0.2592, 0.9536], ["Hf", 0.8244, 0.6091, 0.697], ["O", 0.4131, 0.0003, 0.8952], ["O", 0.9039, 0.9143, 0.4556], ["Sr", 0.7175, 0.3229, 0.545], ["O", 0.1048, 0.0842, 0.6519], ["O", 0.0342, 0.7442, 0.9546], ["O", 0.7529, 0.0692, 0.8595], ["O", 0.9054, 0.5123, 0.6599], ["Hf", 0.2763, 0.0576, 0.9085], ["O", 0.559, 0.0533, 0.7802], ["O", 0.3653, 0.4234, 0.4527], ["Sr", 0.8473, 0.4969, 0.8803], ["O", 0.7637, 0.1285, 0.653], ["O", 0.5549, 0.5489, 0.4676], ["O", 0.5998, 0.117, 0.4532], ["O", 0.8838, 0.9475, 0.6438], ["Sr", 0.3799, 0.5153, 0.5108], ["O", 0.979, 0.1704, 0.5294], ["Hf", 0.9401, 0.2768, 0.9288], ["O", 0.7702, 0.3008, 0.4796], ["Sr", 0.3261, 0.8471, 0.8532], ["Hf", 0.9441, 0.8037, 0.7474], ["O", 0.2594, 0.5247, 0.9392], ["O", 0.9542, 0.6972, 0.7914], ["O", 0.0632, 0.0748, 0.4559], ["O", 0.3841, 0.9808, 0.7285], ["O", 0.7436, 0.0676, 0.9521], ["Hf", 0.6302, 0.1882, 0.7536], ["O", 0.0449, 0.2185, 0.9673], ["O", 0.8053, 0.3047, 0.9], ["O", 0.9047, 0.941, 0.7173], ["Sr", 0.0726, 0.5743, 0.9281], ["Sr", 0.6146, 0.7737, 0.8695], ["Hf", 0.3376, 0.5874, 0.8928], ["O", 0.2066, 0.7872, 0.6661], ["O", 0.8619, 0.3513, 0.597], ["Sr", 0.195, 0.1782, 0.5303], ["Hf", 0.6078, 0.5685, 0.5449], ["O", 0.0927, 0.8496, 0.7437], ["O", 0.7938, 0.4276, 0.8158], ["O", 0.8868, 0.554, 0.9426], ["Sr", 0.4874, 0.7586, 0.4695], ["O", 0.7161, 0.3166, 0.7324], ["Sr", 0.534, 0.7882, 0.5866], ["Hf", 0.3262, 0.7351, 0.6372], ["O", 0.1358, 0.4264, 0.6602], ["O", 0.7674, 0.7802, 0.8307], ["Hf", 0.8036, 0.0019, 0.9029]]}, "definitions": "The barrier for holes is the channel's valence edge less the insulator's, and that for electrons is the insulator's conduction edge less the channel's. By our own rule, the glass's valence edge passes over one filled level for every 20 anions, which in oxides usually puts it 0.2 to 0.7 eV under the highest, and with nitrogen can put it further. Its conduction edge passes over up to as many empty levels that are spread over fewer than ten atoms.", "notes_on_the_results": {"caveats": ["The channel has next to no gap in this calculation, and any that the real one has would lower the barrier for electrons."]}, "run_times": ["r²SCAN and HSE06 on the channel's crystal in our DFT code (8 atoms): 296 s on 16 vCPUs (Intel Xeon).", "melt, quench and vibrations of the glass with PET-MAD, 6 runs (99 atoms): 1,727 to 2,499 s each on 4 vCPUs (AMD EPYC).", "r²SCAN relaxation of the glass in our DFT code, 6 runs (99 atoms): 224 to 1,028 s each on 16 vCPUs (AMD EPYC, Intel Xeon).", "levels of the glass in our DFT code, once with HSE06 and twice with dielectric-dependent PBE0, 6 runs (99 atoms): 492 to 1,170 s each on 16 vCPUs (AMD EPYC, Intel Xeon).", "melt and quench of the insulator on the channel with PET-MAD, 10 runs (261 atoms): 684 to 2,355 s each on 16 vCPUs (AMD EPYC, Intel Xeon).", "r²SCAN relaxation of the stack in our DFT code, 10 runs (261 atoms): 625 to 1,396 s each on 16 vCPUs (AMD EPYC, Intel Xeon)."]}